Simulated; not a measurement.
{"formula": "YMoN3", "space_group": "Ama2", "property": "orbital make-up of the electronic states", "method": {"name": "r²SCAN, with Löwdin's projections of the states", "program": "our DFT code", "known_error": "In our tests on 61 crystals, our DFT code and VASP agreed within 0.05 eV on a centre and 1 point on a share nine times in ten, but another choice of orbitals often changes a share by 10 to 60% of itself, and typically moves a centre by 0.1 eV, or by 0.3 for an early metal's d and 0.7 for a metal's p."}, "notes": ["Our DFT code projects the states on free atoms' orbitals, made orthogonal by Löwdin's method, and our own script averages over energy, so counts and shares are approximate.", "A shell's centre is the mean energy of the middle 80% of its filled states, over all its element's atoms, and its marks are the means around their 10% and 90% points. Its count includes its share of the bonds, so a formally empty shell has one too.", "What a shell has below the lowest energy that is counted, as in the 2s bands of N, O and F, is left out, so its count can be short.", "Energies are from the valence-band top, and states are counted down to −12 eV. A shell may have gaps between its marks, so its centre is a mean and needn't be a level. Weight in a distant band can pull a mark far out, and the centre too.", "The shares of the highest filled and the lowest empty state are means over any states that are degenerate with them. Those within 0.3 eV can differ, since a flatter band nearby can outweigh that state.", "The rest of the states lies in shells that aren't named, such as most elements' outer s, or in no orbital, as between the atoms. Most metals' empty p shells aren't projected on, so their neighbours' counts and shares take in part of that weight.", "The d shell of Y is wide enough to take in part of the neighbours' states, so its weight in the filled states can be too high.", "The remaining notes are on the crystal's structure and ground state.", "The gap in r²SCAN is typically 20 to 30% too narrow, by our tests."], "structure": {"cell": {"a": 3.741, "b": 14.45, "c": 5.405}, "sites": [["Y", "4b", 0.25, 0.1676, 0], ["Mo", "4b", 0.25, 0.4114, 0.0508], ["N", "4b", 0.25, 0.0551, 0.6482], ["N", "4b", 0.25, 0.3028, 0.2301], ["N", "4b", 0.25, 0.3852, 0.7298]], "relaxed_in": "r²SCAN", "starting_structure": "a calculated one from the Alexandria database"}, "values": {"filled_shells": {"Y 4d": {"electrons_per_atom": 1.3, "centre_eV": -2.78, "lower_mark_eV": -4.3, "upper_mark_eV": -1.1}, "Mo 4d": {"electrons_per_atom": 3.7, "centre_eV": -3.94, "lower_mark_eV": -5.3, "upper_mark_eV": -2.2}, "N 2p": {"electrons_per_atom": 4.0, "centre_eV": -2.47, "lower_mark_eV": -4.8, "upper_mark_eV": -0.6}}, "shares_within_0.3_eV_of_the_valence_band_top_percent": {"N 2p": 88, "Mo 4d": 4, "Y 4d": 4, "the rest": 4}, "shares_within_0.3_eV_of_the_conduction_band_bottom_percent": {"Mo 4d": 57, "N 2p": 26, "Y 4d": 15, "the rest": 2}, "shares_of_the_highest_filled_state_percent": {"N 2p": 91, "Mo 4d": 4, "Y 4d": 1, "the rest": 4}, "shares_of_the_lowest_empty_state_percent": {"Mo 4d": 63, "N 2p": 22, "Y 4d": 15, "the rest": 1}}, "ground_state": {"method": "r²SCAN", "program": "our DFT code", "energy_above_hull_meV_per_atom": 34, "magnetic_order": "none"}, "notes_on_the_results": {"notes": ["The remaining notes are on the crystal's structure and ground state.", "The crystal lies 34 meV per atom above another structure of this formula, one from the Materials Project in space group C2/c."]}, "run_times": {"this_property": ["Our DFT code, r²SCAN single point with density of states (10 atoms, 175 k-points, 1,815-point k-mesh for the density of states): 31 s on 16 vCPUs (AMD EPYC)."]}}